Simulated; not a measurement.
{"material": "amorphous ZnSnO₃", "defect": "O vacancy", "method": "These results are calculated by density functional theory, in the hybrid HSE06 unless a key names another functional. The film is modelled by 6 periodic cells, with no surface, which were chosen from 8 for a low energy and a wide gap. First the learned potential PET-MAD-S 1.6 quenched them from the melt at about 60 K/ps, with springs to keep hot anions from pairing. r²SCAN then aged each by keeping whichever of over 100 local disturbances lowered it, and r²SCAN+rVV10 relaxed it to zero stress. Plain r²SCAN then relaxed its atoms once more. Each site is a random O atom of a cell. The film only relaxes about the defect, and isn't melted or annealed with it. The search can move the defect by a bond or more, and to another place at each charge. Our plane-wave PAW DFT code relaxed each charge at fixed volume and spin, first in r²SCAN (500 eV) from distorted starts and from the neighbouring charges' structures, and then in HSE06 (450 eV) from the best of those, at the k-point (¼, ¼, ¼), with Γ too for the band edges. Spin–orbit coupling and zero-point motion are left out. Charged cells have Kumagai and Oba's correction, and vertical levels that of Gake et al., both in our own code, with the film's dielectric constants from perturbation theory in r²SCAN, at Γ in one to three of its cells.", "known_error": "In our tests, mostly on vacancies, H and main-group guests in oxides and nitrides, a site's thermodynamic level in HSE06 moved by 0.05 eV in VASP at the same structures (root mean square), by 0.2 in a cell four times as large, and by 0.2 with 60% more starts, which moved a mean of six sites by 0.1. Most hardly moved, and a few by 1 eV or more. Those starts moved HSE06's vertical levels by 0.4 eV, and formation energies in both HSE06 and r²SCAN by 0.2, apart from two sites in Si₃N₄. Where we compared them, HSE06's gaps of such cells lay from about 1.5 eV under measured ones (SiO₂ and AlN) to about 1 over (Nb₂O₅), so whether a level near an edge is in a real film's gap isn't settled.", "check_against_measurements": "In HSE06, eleven vertical levels in amorphous oxides were 0.9 eV from measured absorption, photoemission and detrapping energies (root mean square), which misses our bar of 0.6, though an absorption also has the attraction that these leave out. The error in a change was 1.2 eV, against 2.1 for predicting none. HSE06's thermodynamic levels in two silicate glasses failed against redox potentials in melts: under 80% of pairs were in order, and changes were worse than predicting none. A melt compensates each charge and these cells don't, and the errors follow the defect's charge, by about 1 eV for each unit.", "definitions": "A level is the Fermi level at which two relaxed charges are equal in energy, whatever barrier lies between them. A vertical level keeps the atoms of its first charge, and has no attraction between electron and hole. Each method's edges are its own highest filled and lowest empty levels of the same cell with nothing added. They can be tail states, and they and the film's own traps can lie on the miscoordinated atoms that a fast quench leaves. U is the level at which a charge gains an electron less that at which it loses one. It is given only at sites where every carrier is on or beside the defect, so its mean needn't be the difference of the mean levels. A carrier counts as spread if under about half of it lies in a sphere of 15 atoms' volume. So small a cell can't hold a shallow, hydrogen-like state. A state with no unpaired electron is spin-restricted. Each method has its own state of each charge, which is the lowest that it found, except that one with a spread carrier has to be 0.7 eV lower to count, and one with a carrier trapped elsewhere 0.5 eV. Charges that weren't tried can be lower, as the film itself can trap further carriers. A bond is any contact within 0.45 Å of the covalent radii's sum that no third atom bridges at over 80°. Formation energies have the Fermi level at the method's own valence edge, and exchange atoms with O₂ molecules. They leave out what the glass itself gained, where undoing the defect shows a gain. That as first relaxed is of the vacancy where it was made, with no search. An atom's spin or share is that in its Voronoi cell.", "charges_tried": ["+2", "+1", "0", "−1", "−2"], "site": "1 of 6", "place_angstrom": [9.49, 2.58, 2.19], "bonds_of_the_O_that_was_there_in_r2scan": "Zn at 2.02, Sn at 2.07, Zn at 2.11, Sn at 2.13 Å", "the_host_cells_atoms_by_number_of_bonds_in_r2scan": {"O": {"2": 1, "3": 37, "4": 25}, "Sn": {"4": 1, "5": 3, "6": 17}, "Zn": {"4": 13, "5": 8}}, "structure_before_relaxing_made_from_the_r2scan_host": {"lattice_angstrom": [[10.799, 0.252, 0.291], [0.252, 10.941, -0.074], [0.291, -0.074, 10.643]], "positions_angstrom": {"O1": [6.51, 0.92, 1.59], "O2": [8.51, 8.46, 8.79], "O3": [3.35, 7.03, 10.05], "O4": [1.83, 7.25, 5.17], "O5": [8.7, 5.5, 8.69], "O6": [9.95, 6.02, 1.6], "O7": [6.91, 10.3, 9.82], "O8": [4.83, 1.74, 10.33], "O9": [7.88, 2.51, 9.58], "O10": [3.38, 1.54, 7.78], "O11": [5.25, 3.6, 7.55], "O12": [9.6, 1.03, 5.96], "O13": [0.93, 9.76, 4.57], "O14": [3.6, 4.59, 0.73], "O15": [1.62, 7.01, 1.68], "O16": [9.94, 3.93, 10.55], "O17": [7.92, 3.6, 6.75], "O18": [5.85, 6.64, 6.92], "O19": [7.98, 9.49, 5.99], "O20": [0.37, 5.46, 3.86], "O21": [3.72, 10.07, 10.21], "O22": [7.04, 3.66, 1.33], "O23": [10.04, 3.41, 4.67], "O24": [1.67, 1.72, 10.28], "O25": [6.2, 4.75, 9.78], "O26": [8.6, 6.66, 6.14], "O27": [9.25, 11.02, 8.39], "O28": [8.6, 8.75, 1.28], "O29": [1.96, 3.29, 6.01], "O30": [10.8, 5.48, 7.01], "O31": [4.8, 1.53, 5.27], "O32": [3.15, 5.47, 6.84], "O33": [3.21, 10.28, 5.42], "O34": [1.3, 3.38, 1.96], "O35": [5.71, 9.14, 1.21], "O36": [1.4, 10.39, 7.95], "O37": [10.59, 8.8, 6.87], "O38": [5.91, 4.59, 4.98], "O39": [3.18, 5.03, 4.1], "O40": [9.2, 10.91, 3.46], "O41": [5.79, 10.15, 3.89], "O42": [6.98, 7.64, 3.64], "O43": [5.98, 7.48, 9.57], "O44": [0.38, 8.91, 0.02], "O45": [1.98, 4.32, 9.0], "O46": [11.11, 6.68, 9.24], "O47": [5.64, 9.64, 7.41], "O48": [2.97, 8.11, 7.64], "O49": [1.06, 10.74, 1.96], "O50": [4.67, 7.82, 4.86], "O51": [1.94, 1.51, 4.16], "O52": [9.42, 0.45, 0.53], "O53": [4.78, 3.0, 2.86], "O54": [8.41, 5.19, 3.49], "O55": [4.76, 6.61, 2.02], "O56": [3.22, 8.94, 2.57], "O57": [7.09, 2.25, 4.18], "O58": [9.94, 8.42, 3.5], "O59": [6.85, 1.24, 7.35], "O60": [3.83, 0.55, 2.27], "O61": [10.58, 2.77, 7.88], "O62": [7.37, 6.58, 0.84], "Sn63": [2.48, 10.59, 3.38], "Sn64": [10.82, 4.52, 8.84], "Sn65": [9.68, 7.17, 7.73], "Sn66": [8.8, 1.93, 7.72], "Sn67": [8.12, 4.8, 10.51], "Sn68": [9.74, 9.96, 5.19], "Sn69": [7.51, 10.16, 7.87], "Sn70": [2.51, 0.41, 9.1], "Sn71": [6.2, 2.79, 5.97], "Sn72": [8.1, 1.92, 0.8], "Sn73": [10.1, 9.98, 1.9], "Sn74": [10.3, 4.42, 2.87], "Sn75": [1.59, 5.22, 5.44], "Sn76": [5.09, 10.94, 0.46], "Sn77": [5.5, 1.13, 3.38], "Sn78": [1.82, 8.97, 6.3], "Sn79": [7.45, 8.41, 10.55], "Sn80": [4.7, 6.2, 0.04], "Sn81": [5.17, 8.38, 2.98], "Sn82": [8.53, 7.08, 2.59], "Sn83": [4.56, 5.96, 5.49], "Zn84": [5.11, 9.93, 5.66], "Zn85": [2.45, 8.61, 0.64], "Zn86": [6.69, 4.13, 3.25], "Zn87": [0.41, 2.14, 5.58], "Zn88": [4.82, 8.05, 8.12], "Zn89": [9.0, 1.83, 4.1], "Zn90": [2.35, 6.45, 8.49], "Zn91": [0.93, 7.38, 3.45], "Zn92": [10.67, 10.22, 9.44], "Zn93": [3.22, 3.55, 7.62], "Zn94": [0.45, 1.55, 1.29], "Zn95": [11.11, 7.16, 0.51], "Zn96": [2.97, 1.35, 5.91], "Zn97": [5.0, 3.22, 0.96], "Zn98": [6.78, 5.19, 7.82], "Zn99": [5.9, 2.32, 8.89], "Zn100": [7.08, 7.7, 5.61], "Zn101": [2.95, 5.79, 2.3], "Zn102": [2.87, 3.06, 3.32], "Zn103": [9.0, 4.88, 5.54], "Zn104": [2.08, 3.57, 0.09]}}, "gap_in_hse06_ev": 2.4, "gap_in_r2scan_ev": 1.2, "levels": [{"charges": "+2/+1", "above_valence_edge_in_hse06_ev": 2.54, "below_conduction_edge_in_hse06_ev": -0.14, "above_valence_edge_in_r2scan_ev": 1.51, "notes_on_hse06": ["Here it lies above the conduction edge, so charge +1 is at best metastable."]}, {"charges": "+1/0", "above_valence_edge_in_hse06_ev": 1.84, "below_conduction_edge_in_hse06_ev": 0.56, "above_valence_edge_in_r2scan_ev": 0.95}, {"charges": "0/−1", "above_valence_edge_in_hse06_ev": null, "below_conduction_edge_in_hse06_ev": null, "notes_on_hse06": ["Here there is no value, as a carrier is spread over the cell at charge −1."]}, {"charges": "−1/−2", "above_valence_edge_in_hse06_ev": null, "below_conduction_edge_in_hse06_ev": null, "notes_on_hse06": ["Here there is no value, as a carrier is spread over the cell at charge −1."]}, {"charges": "+2/0", "above_valence_edge_in_hse06_ev": 2.19, "below_conduction_edge_in_hse06_ev": 0.21, "above_valence_edge_in_r2scan_ev": 1.23}, {"charges": "0/−2", "above_valence_edge_in_hse06_ev": 3.58, "below_conduction_edge_in_hse06_ev": -1.18, "notes_on_hse06": ["Here it lies above the conduction edge, so charge −2 is at best metastable."]}], "vertical_levels": [{"from_charge": "+1", "to_charge": "+2", "above_valence_edge_in_hse06_ev": 1.07, "below_conduction_edge_in_hse06_ev": 1.34}, {"from_charge": "0", "to_charge": "+1", "above_valence_edge_in_hse06_ev": 0.58, "below_conduction_edge_in_hse06_ev": 1.82}, {"from_charge": "−2", "to_charge": "−1", "above_valence_edge_in_hse06_ev": 2.09, "below_conduction_edge_in_hse06_ev": 0.32}], "u_by_charge_in_hse06_ev": {"+1": -0.7}, "neutral_formation_energy_as_first_relaxed_in_hse06_ev": 3.72, "neutral_formation_energy_as_first_relaxed_in_r2scan_ev": 3.95, "states_in_hse06": [{"charge": "+2", "unpaired_electrons": 0, "lowest_of_the_charges_tried_at_fermi_levels": "below 2.19 eV", "formation_energy_in_hse06_ev": -1.72, "formation_energy_in_r2scan_ev": 0.36, "correction_included_in_hse06_ev": 0.22, "O_atoms_that_moved_over_1.2_angstrom_and_may_have_moved_the_defect": 1, "unpaired_electrons_tried_in_either_method": [0], "starts": {"HSE06": 1, "r²SCAN": 8}, "largest_force_ev_per_angstrom": 0.014, "relaxed_positions_of_atoms_that_moved_over_0.15_angstrom": {"O2": [8.64, 8.53, 8.89], "O3": [3.5, 7.07, 9.96], "O5": [9.07, 5.39, 8.9], "O6": [9.93, 5.19, 0.86], "O9": [8.52, 2.78, 9.84], "O12": [9.56, 1.15, 6.04], "O15": [1.57, 6.81, 1.53], "O16": [9.81, 2.47, 12.78], "O20": [0.46, 5.42, 3.7], "O25": [6.39, 4.8, 9.82], "O26": [8.52, 6.62, 6.32], "O28": [8.42, 8.89, 1.41], "O30": [10.81, 5.55, 6.86], "O44": [0.28, 8.77, 0.06], "O46": [11.27, 6.76, 9.08], "O54": [8.55, 5.33, 3.32], "O58": [10.0, 8.28, 3.29], "O59": [6.83, 1.33, 7.47], "O62": [7.51, 6.63, 0.87], "Sn64": [10.95, 4.63, 8.66], "Sn66": [8.8, 2.06, 7.85], "Sn67": [8.27, 4.79, 10.65], "Sn68": [9.76, 10.13, 5.37], "Sn72": [8.08, 1.81, 0.9], "Sn82": [8.4, 7.22, 2.64], "Zn90": [2.45, 6.56, 8.41], "Zn95": [11.04, 6.98, 0.42], "Zn98": [6.63, 5.13, 7.87], "Zn99": [5.25, 1.92, 8.54]}}, {"charge": "+1", "unpaired_electrons": 1, "carriers": "on or beside the defect", "formation_energy_in_hse06_ev": 0.82, "formation_energy_in_r2scan_ev": 1.87, "correction_included_in_hse06_ev": 0.05, "O_atoms_that_moved_over_1.2_angstrom_and_may_have_moved_the_defect": 1, "atoms_with_most_spin": [{"atom": "Sn64", "spin": 0.36, "from_where_the_vacancy_was_made_angstrom": 4.6, "bonds": "O at 2.03, O at 2.03, O at 2.06, O at 2.25, O at 2.31 Å"}, {"atom": "O5", "spin": 0.11, "from_where_the_vacancy_was_made_angstrom": 5.1, "bonds": "Sn at 2.00, Sn at 2.20, Sn at 2.25 Å"}, {"atom": "O45", "spin": 0.1, "from_where_the_vacancy_was_made_angstrom": 5.2, "bonds": "Zn at 1.96, Zn at 1.97, Sn at 2.03, Zn at 2.24 Å"}], "unpaired_electrons_tried_in_either_method": [1], "starts": {"HSE06": 1, "r²SCAN": 22}, "largest_force_ev_per_angstrom": 0.028, "relaxed_positions_of_atoms_that_moved_over_0.15_angstrom": {"O5": [8.87, 5.48, 8.86], "O6": [9.71, 5.67, 1.26], "O9": [8.47, 2.79, 9.79], "O15": [1.5, 6.88, 1.65], "O16": [9.81, 2.54, 12.72], "O46": [11.2, 6.79, 9.17], "O58": [9.92, 8.32, 3.38], "Zn99": [5.29, 1.92, 8.54]}}, {"charge": "0", "unpaired_electrons": 0, "carriers": "on or beside the defect", "lowest_of_the_charges_tried_at_fermi_levels": "above 2.19 eV", "formation_energy_in_hse06_ev": 2.66, "formation_energy_in_r2scan_ev": 2.81, "O_atoms_that_moved_over_1.2_angstrom_and_may_have_moved_the_defect": 1, "other_minima": [{"uncorrected_energy_over_this_in_hse06_ev": 1.06, "unpaired_electrons": 0}], "unpaired_electrons_tried_in_either_method": [0, 2], "starts": {"HSE06": 2, "r²SCAN": 30}, "largest_force_ev_per_angstrom": 0.031, "relaxed_positions_of_atoms_that_moved_over_0.15_angstrom": {"O5": [8.41, 5.69, 8.62], "O6": [9.9, 5.85, 1.47], "O9": [8.28, 2.67, 9.67], "O16": [9.84, 2.57, 12.68], "O26": [8.74, 6.7, 6.07], "Sn64": [10.84, 4.42, 8.97], "Zn97": [5.1, 3.29, 0.83], "Zn98": [6.58, 5.26, 7.93], "Zn99": [5.36, 1.94, 8.54]}}, {"charge": "−1", "unpaired_electrons": 1, "carriers": "some spread over the cell", "O_atoms_that_moved_over_1.2_angstrom_and_may_have_moved_the_defect": 1, "atoms_with_most_spin": [{"atom": "Sn64", "spin": 0.04, "from_where_the_vacancy_was_made_angstrom": 4.4, "bonds": "O at 2.04, O at 2.07, O at 2.13, O at 2.44, Sn at 3.05 Å"}], "other_minima": [{"uncorrected_energy_over_this_in_hse06_ev": 1.06, "unpaired_electrons": 1, "carriers": "on or beside the defect"}], "unpaired_electrons_tried_in_either_method": [1], "starts": {"HSE06": 4, "r²SCAN": 34}, "largest_force_ev_per_angstrom": 0.008, "relaxed_positions_of_atoms_that_moved_over_0.15_angstrom": {"O5": [8.4, 5.7, 8.63], "O6": [9.9, 5.85, 1.47], "O9": [8.28, 2.67, 9.66], "O16": [9.85, 2.57, 12.68], "O26": [8.74, 6.7, 6.07], "Sn64": [10.85, 4.41, 8.98], "Zn97": [5.11, 3.29, 0.83], "Zn98": [6.58, 5.26, 7.93], "Zn99": [5.37, 1.94, 8.54]}}, {"charge": "−2", "unpaired_electrons": 0, "carriers": "on or beside the defect", "formation_energy_in_hse06_ev": 9.81, "correction_included_in_hse06_ev": 0.49, "shortest_new_or_shortened_unbridged_contacts_between_the_films_cations": ["Sn74–Zn94 at 2.76 Å"], "other_minima": [{"uncorrected_energy_over_this_in_hse06_ev": -0.43, "unpaired_electrons": 0, "carriers": "some spread over the cell"}], "unpaired_electrons_tried_in_either_method": [0], "starts": {"HSE06": 2, "r²SCAN": 30}, "largest_force_ev_per_angstrom": 0.024, "relaxed_positions_of_atoms_that_moved_over_0.15_angstrom": {"O1": [6.34, 0.87, 1.6], "O3": [3.5, 7.06, 9.96], "O10": [3.19, 1.53, 7.8], "O14": [3.79, 4.56, 0.47], "O20": [0.27, 5.37, 3.93], "O22": [6.81, 3.87, 1.32], "O25": [6.32, 4.83, 9.53], "O34": [1.82, 3.88, 2.06], "Sn72": [8.07, 1.88, 0.99], "Sn74": [10.51, 4.28, 2.73], "Sn80": [4.83, 6.19, -0.04], "Zn84": [5.08, 9.78, 5.63], "Zn91": [0.89, 7.24, 3.35], "Zn94": [0.12, 1.6, 1.2], "Zn98": [7.03, 5.32, 7.65], "Zn99": [5.92, 2.56, 8.98], "Zn101": [2.98, 5.58, 2.18], "Zn102": [2.9, 3.07, 3.51], "Zn103": [9.12, 4.95, 5.36]}}]}